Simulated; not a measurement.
{"material": "amorphous Si₈₈Zr₁₂ oxide", "nominal_atomic_percent": {"O": 66.67, "Si": 29.33, "Zr": 4.0}, "how_its_cells_were_made": "The learned potential PET-MAD-S 1.6 cooled 6 melts of about 99 atoms (starting temperature 4000 to 4500 K) at 88 to 99 K/ps, with its pressure corrected to DFT's, to 45% of their starting temperature, and then to 300 K in a few ps. VASP, in r²SCAN+rVV10 without spin, then relaxed each glass's atoms and volume at 0 K. Springs kept the hot anions from pairing. So fast a quench leaves more disorder than a real glass has, and the composition may really crystallise or unmix.", "cells": 6, "density": {"method": "The volume that VASP's r²SCAN+rVV10 gave after the learned potential's quench.", "known_error": "It was 4% from the measured density (root mean square) in 45 oxide glasses and dense films.", "g_per_cm3": 2.44}, "thermal_conductivity": {"method": "Calculated by the harmonic theory of Allen and Feldman, in r²SCAN+rVV10 without spin, by our plane-wave PAW DFT code. That relaxed each cell's atoms again at its volume, to 0.003 eV/Å, and found its force constants by perturbation theory, at 500 eV and Γ. They were interpolated to 4×4×4 wavevectors, with the long-ranged forces of the Born charges. A mode's diffusivity sums its couplings to the others by the heat flux, and we gave that sum's delta function a Gaussian's standard deviation of 1.5 meV, which is four spacings of the lower half of the modes. The modes have Bose–Einstein statistics, and the structure is frozen at every temperature. Anharmonicity, the long free paths of sound waves, any electrons' heat and a film's interfaces are left out.", "known_error": "It usually reads low, and it failed its check on films. For about 55 bulk oxide glasses at room temperature, it gave a median 0.8 of the measured value, and 0.65 to 1.1 for eight in ten. About a quarter of those were measured as diffusivities, which we multiplied by our own heat capacities. For 19 oxide and nitride films the median was 0.8 too, but that range was 0.5 to 1.6, and it predicted the changes between one laboratory's films no better than assuming none. In–Zn and In–Ga–Zn oxides read 0.45 to 0.75, and no oxide of Hf or Zr could be checked. Other temperatures are nearly unchecked, and the cold values can be much lower still, as Si₃N₄'s was at 100 K.", "numerical_tests": "In tests on three to fourteen oxide cells each, other k-points, a higher cutoff or HSE06 moved the value at 300 K by under 2%. Twice the atoms moved Al₂O₃'s by 2%, and SiO₂'s by −1 ± 8%. VASP's force constants, with our own sum, agreed within 3% in two cells.", "cautions": ["Some of these results are doubtful; see the notes after them."], "at_300_k_w_per_m_k": 0.818, "its_standard_error_over_the_cells": 0.02, "by_cell_at_300_k_w_per_m_k": {"1": 0.854, "2": 0.808, "3": 0.782, "4": 0.771, "5": 0.823, "6": 0.87}, "thermal_diffusivity_at_300_k_mm2_per_s": 0.498, "by_temperature_w_per_m_k": {"100 K": 0.43, "150 K": 0.582, "200 K": 0.686, "250 K": 0.761, "300 K": 0.818, "400 K": 0.896, "500 K": 0.946, "600 K": 0.98}, "notes_on_the_results": {"cautions": ["In cells 2, 3 and 6, some interpolated modes away from Γ are imaginary, and are left out.", "In cell 3, halving or doubling the Gaussian changes the value at 100 K by 10%."]}}, "minimum_thermal_conductivity": {"method": "Cahill and Pohl's formula, for comparison, with the speeds of sound from Voigt's averages of VASP's r²SCAN+rVV10 elastic constants. For those a learned potential proposed how the ions follow a strain.", "known_error": "For about 75 oxides and nitrides, the value at 300 K was a median 1.0 times the measured one, and 0.7 to 1.6 for eight in ten. Such cells' Young's moduli average about a fifth under the measured ones, so the speeds are probably a tenth low.", "longitudinal_and_transverse_speeds_km_per_s": [5.24, 3.13], "at_300_k_w_per_m_k": 0.93, "at_high_temperature_w_per_m_k": 1.0}, "thermodynamics": {"method": "Our harmonic sums over the same r²SCAN+rVV10 modes of our DFT code, at constant volume.", "known_error": "They weren't checked against measurements. They leave out anharmonicity, expansion, the glass transition and the configurational entropy.", "heat_capacity_j_per_g_k": {"100 K": 0.249, "150 K": 0.385, "200 K": 0.498, "250 K": 0.593, "300 K": 0.672, "400 K": 0.793, "500 K": 0.875, "600 K": 0.931}, "vibrational_entropy_at_300_k_j_per_k_and_mole_of_atoms": 15.0, "zero_point_energy_mev_per_atom": 100.0}, "vibrations": {"method": "Our sums over the same harmonic r²SCAN+rVV10 modes and Allen–Feldman diffusivities of our DFT code, with the cells pooled. A participation ratio is 1 where all atoms share a mode's energy equally.", "known_error": "They weren't checked against measurements. In four cells of various glasses, VASP's wavenumbers agreed within about 5 cm⁻¹ (root mean square). So small a cell describes the lowest band poorly, and overstates a localised mode's participation ratio.", "columns": ["per cent of the modes", "their mean diffusivity in mm²/s", "per cent of the conductivity at 300 K", "their mean participation ratio at Γ", "per cent of the infrared intensity at Γ, by the Born charges of every cell"], "by_wavenumber_per_cm": {"0 to 100": [7.1, 0.902, 20.8, 0.42, 0.1], "100 to 200": [12.0, 0.76, 28.8, 0.48, 0.4], "200 to 300": [12.2, 0.542, 19.4, 0.46, 1.4], "300 to 400": [13.1, 0.393, 13.5, 0.46, 5.0], "400 to 500": [11.4, 0.308, 8.1, 0.44, 10.4], "500 to 600": [6.1, 0.222, 2.6, 0.33, 3.3], "600 to 700": [5.0, 0.234, 1.8, 0.29, 3.6], "700 to 800": [6.0, 0.291, 2.2, 0.29, 3.3], "800 to 900": [6.0, 0.133, 0.8, 0.18, 7.3], "900 to 1000": [4.7, 0.103, 0.3, 0.12, 18.6], "1000 to 1100": [7.8, 0.196, 0.8, 0.21, 33.6], "1100 to 1200": [6.5, 0.272, 0.7, 0.2, 10.9], "1200 to 1300": [2.1, 0.173, 0.1, 0.08, 2.2]}}, "dielectric_response": {"method": "Perturbation theory in r²SCAN+rVV10 by our DFT code, on a shifted 2×2×2 mesh, with the ions' part from the harmonic modes at Γ. One soft mode can dominate that part in a cell, so these are medians over every cell.", "known_error": "These weren't themselves checked against measurements. In 356 oxide cells both constants were a median 2% above those of a method in VASP, whose static constant erred by about 25% against measured oxides. That one was 1.6 to 1.8 times too high for five of nine films with much La or Zr, and only 0.4 to 0.6 of the four highest measured constants, those of Nb₂O₅, SrTa₂O₆, LaLuO₃ and a bismuth borate.", "electronic_dielectric_constant": 2.27, "static_dielectric_constant": 4.59, "mean_born_charges_e": {"O": -1.68, "Si": 3.25, "Zr": 4.12}}, "run_times": ["r²SCAN+rVV10 relaxation, perturbation theory with a field and Allen–Feldman sums in our DFT code, 6 runs (99 atoms): 430 to 717 s each on 16 vCPUs (AMD EPYC)."]}